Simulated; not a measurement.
{"formula": "Ti4CSe5", "space_group": "C2/m", "property": "electric field gradients and quadrupole couplings", "method": {"name": "r²SCAN", "program": "dft", "known_error": "In our tests on 74 crystals, 83 quadrupole couplings of various elements lay typically 10% from the measured ones, and within 25% four times in five, though small ones can be far off."}, "notes": ["The gradients are for atoms at rest. Vzz is the tensor's principal value of largest size. A coupling is the size of eQVzz/h, for the isotope's tabulated quadrupole moment Q (Stone, IAEA, INDC(NDS)-0833, 2021). A site's number counts its element's sites in the structure's order."], "caution": "Some of these results are doubtful; see the notes after them.", "structure": {"cell": {"a": 15.676, "b": 3.402, "c": 7.082, "beta": 102.25}, "sites": [["Ti", "4i", 0.1386, 0, 0.0684], ["Ti", "4i", 0.4992, 0, 0.2145], ["C", "2a", 0, 0, 0], ["Se", "2c", 0, 0, 0.5], ["Se", "4i", 0.3326, 0, 0.1738], ["Se", "4i", 0.338, 0, 0.6679]], "relaxed_in": "r²SCAN", "starting_structure": "a calculated one from the Alexandria database"}, "values": {"sites": {"Ti1": {"Vzz_1e21_V_per_m2": 2.38, "asymmetry": 0.85, "Vzz_axis": "towards a neighbouring C", "isotope": "49Ti", "quadrupole_coupling_size_MHz": 14.2, "highest_NQR_line_MHz": 2.82}, "Ti2": {"Vzz_1e21_V_per_m2": -2.23, "asymmetry": 0.27, "Vzz_axis": "towards a neighbouring Se", "isotope": "49Ti", "quadrupole_coupling_size_MHz": 13.3, "highest_NQR_line_MHz": 2.83}, "C": {"Vzz_1e21_V_per_m2": -1.16, "asymmetry": 0.01}, "Se1": {"Vzz_1e21_V_per_m2": -7.21, "asymmetry": 0.38}, "Se2": {"Vzz_1e21_V_per_m2": 6.0, "asymmetry": 0.65}, "Se3": {"Vzz_1e21_V_per_m2": -3.43, "asymmetry": 0.63}}}, "ground_state": {"method": "r²SCAN", "program": "dft", "energy_above_hull_meV_per_atom": 74, "magnetic_order": "none"}, "notes_on_the_results": {"notes": ["At C, Se1, Se2 and Se3, a coarser mesh of k-points may change the gradient by up to a quarter, or by 0.04 × 10²¹ V/m² where it is small.", "Where the asymmetry is near 1, Vzz's sign and axis say little."]}, "run_times": {"this_property": ["r²SCAN single point with electric field gradients, 2 runs (10 atoms): 21 s (1,120 k-points) and 39 s (2,304 k-points) on 16 vCPUs (AMD EPYC)."]}}